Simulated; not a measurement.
{"material": "amorphous Co₆₆B₂₈C₆", "nominal_atomic_percent": {"B": 28.0, "C": 6.0, "Co": 66.0}, "how_its_cells_were_made": "The learned potential PET-OMat-S 1.0 cooled 4 melts of about 100 atoms (starting temperature 2200 to 2500 K) at 62 to 68 K/ps, with its pressure corrected to DFT's, to 45% of their starting temperature, and then to 300 K in a few ps. VASP, in r²SCAN at one k-point, with collinear spin from a ferromagnetic start, then relaxed each glass's atoms and volume at 0 K. So fast a quench leaves more disorder than a real glass has, and the composition may really crystallise or unmix.", "cell": "Number 3 of 4. One cell's values scatter about the glass's.", "atoms_in_the_cell": {"B": 28, "C": 6, "Co": 66}, "structure": {"method": "A learned potential's quench, relaxed in r²SCAN by VASP.", "cubic_cell_side_angstrom": 9.637, "positions_angstrom": {"B": [[8.6, 2.91, 5.84], [1.96, 8.76, 0.44], [0.15, 1.66, 5.17], [0.12, 2.08, 1.48], [8.09, 5.61, 0.96], [7.55, 3.56, 4.53], [4.97, 2.51, 7.77], [9.45, 4.46, 7.26], [7.98, 4.65, 2.62], [1.26, 4.47, 3.64], [3.43, 1.83, 1.33], [4.26, 9.16, 3.54], [0.49, 8.29, 3.26], [2.55, 6.43, 8.07], [2.42, 3.63, 6.14], [6.24, 4.07, 7.46], [1.01, 1.16, 8.11], [5.12, 9.0, 0.57], [4.45, 6.08, 5.4], [1.6, 9.27, 2.15], [3.72, 0.39, 4.99], [2.43, 5.3, 2.58], [7.82, 9.28, 8.33], [7.03, 1.88, 0.55], [2.75, 5.77, 6.22], [9.53, 6.78, 0.9], [3.23, 8.81, 6.14], [6.64, 0.42, 5.87]], "C": [[5.03, 2.69, 3.71], [5.54, 6.81, 8.3], [4.77, 4.41, 0.8], [7.75, 8.96, 2.17], [7.62, 6.55, 5.85], [5.5, 6.68, 2.46]], "Co": [[5.99, 6.12, 6.67], [8.17, 7.45, 9.13], [8.09, 1.17, 2.13], [4.31, 5.44, 8.83], [6.98, 5.35, 8.85], [4.01, 7.04, 3.63], [6.71, 2.95, 2.88], [3.32, 3.3, 9.63], [5.27, 8.4, 5.35], [0.21, 5.31, 2.19], [0.61, 0.94, 3.24], [9.5, 8.81, 1.29], [5.73, 8.66, 8.21], [4.01, 5.9, 1.55], [8.47, 1.04, 6.81], [5.55, 0.95, 4.2], [3.95, 2.47, 5.3], [8.08, 3.2, 8.06], [9.15, 6.48, 7.1], [1.73, 1.08, 0.56], [6.4, 2.54, 6.14], [8.9, 1.2, 9.3], [1.98, 5.24, 0.45], [6.56, 1.28, 8.23], [1.58, 6.59, 4.05], [4.61, 0.68, 6.79], [6.47, 6.46, 4.2], [7.76, 4.71, 6.08], [7.49, 8.9, 4.11], [2.32, 8.82, 4.07], [1.75, 3.24, 1.99], [3.97, 7.26, 7.06], [5.85, 3.28, 9.43], [6.29, 5.13, 1.79], [0.77, 3.08, 9.26], [5.79, 8.52, 2.52], [9.42, 5.18, 9.16], [0.67, 2.7, 6.84], [1.11, 7.33, 9.02], [1.91, 4.6, 7.82], [7.93, 1.49, 4.5], [7.02, 9.42, 0.53], [1.58, 7.52, 6.35], [2.87, 2.2, 7.67], [4.29, 0.95, 9.22], [3.14, 4.78, 4.49], [8.99, 6.97, 4.58], [1.68, 2.75, 4.52], [1.82, 7.25, 1.82], [1.91, 0.73, 5.97], [4.15, 3.57, 2.37], [3.16, 1.44, 3.27], [9.21, 3.22, 3.32], [3.52, 9.32, 1.67], [9.61, 9.15, 5.18], [7.59, 8.32, 6.5], [7.91, 7.08, 2.31], [0.08, 8.94, 7.72], [5.54, 4.32, 4.65], [4.29, 4.22, 6.82], [2.5, 9.28, 8.08], [5.38, 1.28, 1.73], [0.89, 4.96, 5.6], [3.59, 7.68, 9.47], [8.3, 3.46, 0.93], [5.91, 7.12, 0.49]]}}, "density": {"method": "The volume that VASP's r²SCAN gave after the learned potential's quench.", "known_error": "Against 31 measured amorphous metals it was 3% high on average, and its root-mean-square error in a change was 9%.", "g_per_cm3": 7.91}}